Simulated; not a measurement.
{"formula": "Ba4PtZn3", "space_group": "Pmm2", "property": "Bader charges", "method": {"name": "r²SCAN, with Bader's analysis of the density", "program": "our DFT code", "known_error": "In our tests on over 100 crystals, our DFT code's and VASP's mean charges of an element differed by 0.01 e in the median, and by about 0.3 e at most, in perchlorates, where our DFT code's match a calculation with all the electrons."}, "notes": ["Sites are numbered by element in the order of the structure's list, and are given only where an element's atoms differ by 0.05 e or more.", "A Bader charge is not an oxidation state: in a salt it's usually smaller, and in an alloy it also counts how the atoms share the space.", "Our own script averages the atoms' charges, and gives any maximum of the density on a bond between two like atoms of a non-metal or metalloid to those atoms.", "Electrons between the atoms, as in an electride, count as an atom's unless the density has a maximum there.", "The values leave out spin–orbit coupling."], "values": {"mean_charges_e": {"Ba": 1.04, "Pt": -1.65, "Zn": -0.84}, "charges_of_unlike_sites_e": {"Ba1": 1.04, "Ba2": 1.04, "Ba3": 1.01, "Ba4": 1.09, "Zn1": -0.97, "Zn2": -0.56, "Zn3": -0.99}, "mean_basin_volumes_Å3": {"Ba": 34.0, "Pt": 37.7, "Zn": 32.8}}, "structure": {"cell": {"a": 4.679, "b": 4.786, "c": 12.159}, "sites": [["Ba", "1a", 0, 0, 0], ["Ba", "1b", 0, 0.5, 0.4703], ["Ba", "1c", 0.5, 0, 0.7007], ["Ba", "1d", 0.5, 0.5, 0.2013], ["Pt", "1a", 0, 0, 0.29], ["Zn", "1b", 0, 0.5, 0.7989], ["Zn", "1c", 0.5, 0, 0.3877], ["Zn", "1d", 0.5, 0.5, 0.8989]], "relaxed_in": "r²SCAN", "starting_structure": "a calculated one from the Alexandria database"}, "ground_state": {"method": "r²SCAN", "program": "our DFT code", "energy_above_hull_meV_per_atom": 40, "magnetic_order": "none"}, "run_times": {"this_property": ["Our DFT code, r²SCAN single point with Bader charges (8 atoms, 336 k-points): 75 s on 4 vCPUs (AMD EPYC)."]}}